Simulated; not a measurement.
{"formula": "MgScGaS4", "space_group": "Pnma", "property": "core-level binding energy in X-ray photoemission", "of": {"line": "S 2p3/2"}, "method": {"name": "HSE06 without the valence electrons' spin–orbit coupling, with a core electron taken out of one atom in a supercell of 56 atoms, and the valence electrons relaxed (ΔSCF)", "program": "dft", "known_error": "In our tests without moments, this calculation in HSE06 missed 25 measured lines of B to Ti by 0.45 eV on average, mostly on the low side."}, "notes": ["The hole leaves the supercell charged. The DFT code adds 0.33 eV for its periodic images, with the electrons' permittivity of 5.1 to 6.1 that it gives in r²SCAN.", "Counted from the valence band's top, an energy tells as much of that top as of the atom's charge, and a spectrum that is counted from the Fermi level would lie higher.", "The sites of S are numbered as the structure lists them, and a value without a site is the mean over its atoms.", "The energies are the calculation's own, with no measured line to set their scale. In the supercell, the DFT code's search for a lower state of the electrons was off. Satellites, vibrations and surfaces are left out.", "The remaining notes are on the crystal's structure and ground state.", "The gap in r²SCAN is typically 20 to 30% too narrow, by our tests."], "structure": {"cell": {"a": 12.864, "b": 7.454, "c": 6.085}, "sites": [["Mg", "4c", 0.234, 0.25, 0.4941], ["Sc", "4a", 0, 0, 0], ["Ga", "4c", 0.4098, 0.25, 0.9093], ["S", "4c", 0.0731, 0.25, 0.7494], ["S", "4c", 0.4095, 0.25, 0.2781], ["S", "8d", 0.1657, 0.5101, 0.2437]], "relaxed_in": "r²SCAN", "starting_structure": "a calculated one from the Open Quantum Materials Database"}, "values": {"binding_energy_from_the_valence_band_top_eV": 159.91, "binding_energy_from_the_valence_band_top_by_site_eV": {"S1": 160.03, "S2": 160.12, "S3": 159.74}, "counted_from": "the valence band's top"}, "ground_state": {"method": "r²SCAN", "program": "dft", "energy_above_hull_meV_per_atom": 0, "magnetic_order": "none"}, "notes_on_the_results": {"notes": ["The same calculation in plain r²SCAN gives a mean of 162.31 eV. Part of that difference is the core's own, and alike in all of the element's crystals."]}, "run_times": {"this_property": ["HSE06 single point (28 atoms, 8 k-points): 25 s on 16 vCPUs (AMD EPYC).", "r²SCAN DFPT permittivity and Born charges with their ground state (28 atoms, 36 k-points, further k-points of its own for the field's response): 69 s on 16 vCPUs (AMD EPYC).", "pydefect, image-charge correction: 1 s on 4 vCPUs (AMD EPYC).", "HSE06 ΔSCF core-level binding energy from a ground state and a spin-polarised core-hole run, 3 runs (56 atoms, 4 k-points): 7.3 to 31 min each on 32 vCPUs (AMD EPYC), summing to 47 min.", "r²SCAN single point (28 atoms, 8 k-points): 15 s on 4 vCPUs (AMD EPYC).", "r²SCAN ΔSCF core-level binding energy from a ground state and a spin-polarised core-hole run, 3 runs (56 atoms, 4 k-points): 32 to 46 s each on 16 vCPUs (AMD EPYC), summing to 1.9 min.", "Together these used 26 vCPU-hours."]}}